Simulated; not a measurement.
{"formula": "KUGeO5", "space_group": "C2/c", "property": "altermagnetism and spin splitting", "method": {"name": "r²SCAN+U (U = 1 eV on uranium)", "program": "dft", "known_error": "Its classing of a given order agreed with a second analysis for all 137 antiferromagnets in our tests, and r²SCAN overstated the largest splitting by 40% in the one metal that we set against photoemission (Yang et al., arXiv:2405.12575)."}, "notes": ["These values belong to the calculated collinear order, which may well not be the real one, and another order would have others.", "The remaining notes are on the crystal's structure and ground state.", "The moments on uranium are the spins alone, without the orbital moment, which opposes the spin and is usually as large or larger. The real moments on uranium, and their order, may be quite different, or they may vanish.", "In our tests on UO₂, CeO₂ and CeF₃, the gap in r²SCAN+U was about 1 to 3 eV too narrow (against the measured gaps in Chen and Kaltsoyannis, J. Phys. Chem. C 126, 11426, 2022; Lukens et al., Chemical Science, 2023; and Itoh et al., Journal of Luminescence, 2009).", "With spin–orbit coupling a gap in r²SCAN+U is usually too narrow, so it needn't be nearer the real one than the gap without.", "r²SCAN+U can choose the wrong magnetic order, or give one to a crystal that really has none."], "caution": "Some of these results are doubtful; see the notes after them.", "structure": {"cell": {"a": 7.327, "b": 9.648, "c": 7.947, "beta": 114.98}, "sites": [["K", "4e", 0, 0.3342, 0.25], ["U", "4a", 0, 0, 0], ["Ge", "4e", 0, 0.6861, 0.25], ["O", "4e", 0, 0.0663, 0.25], ["O", "8f", 0.089, 0.2079, 0.6196], ["O", "8f", 0.1913, 0.4249, 0.898]], "relaxed_in": "r²SCAN+U (U = 1 eV on uranium)", "starting_structure": "a calculated one from the Alexandria database"}, "values": {"is_altermagnet": true, "largest_spin_moment_within_a_sphere_μB": 0.89, "wave_type": "d", "mean_splitting_in_the_top_1_eV_of_filled_states_eV": 0.003, "mean_splitting_in_the_bottom_1_eV_of_empty_states_eV": 0.032, "largest_splitting_in_those_filled_states_eV": 0.009, "is_clearly_below_other_sorts_of_order": false, "best_other_order_less_best_altermagnet_meV_per_magnetic_atom": -0.2}, "ground_state": {"method": "r²SCAN+U", "program": "dft", "energy_above_hull_meV_per_atom": 5, "magnetic_order": "antiferromagnetic"}, "notes_on_the_results": {"notes": ["In the calculated order, spins are opposed in all of the U–U pairs at 3.97 Å. The real crystal's pattern can be another.", "It is an altermagnet, of d-wave type. No translation or inversion takes one spin's atoms to the other's, but a twofold rotation does. So the two spins' bands are split, with a sign that changes across two surfaces through Γ. Of the orders that were searched, the best that isn't an altermagnet lies within 0.5 meV per U of it, which is too close to rank. That compares the best order of each sort on the structure and k-points of the search's rougher runs, and so leaves out what each gains by relaxing. An order that alternates from cell to cell is no altermagnet. For each of the 5 distinct ways to double the cell, the one that is most like this order was also run, with no atom moved from this order's own relaxed structure. The lowest of those, which alternates across the (010) planes, lies within 0.5 meV per U of it, which is too close to rank. The energy that is given for the best other order counts the lowest of the doubled cells too.", "The splittings leave out spin–orbit coupling, and are between each band and the same band of the other spin at its k-point. A mean splitting is over a mesh of 251 k-points that is skewed to keep off the planes where symmetry allows no splitting. The largest splitting found in the top 1 eV of the filled states is 0.009 eV, between −0.01 and 0.00 eV from the valence top, at a point near k = (0.43, 0.43, −0.03). Bands are paired in order of energy, which understates a splitting where they cross. Here k is in the reciprocal axes of the conventional cell."]}, "run_times": {"this_property": ["r²SCAN+U single point with band energies (16 atoms, 180 k-points, bands at 125 k-points, spin-polarised): 2.3 min on 16 vCPUs (Intel Xeon).", "r²SCAN+U single point, 6 runs (spin-polarised): from 26 s (16 atoms, 96 k-points) to 2.6 min (32 atoms, 48 k-points) on 16 vCPUs, summing to 6.9 min.", "Together these used 2.4 vCPU-hours."]}}